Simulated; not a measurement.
{"defect": "Pt in place of Si", "passivant": "H", "place": "3.4 Å into the Si from interface 1, Si(001) under SiO₂", "stack": "SiO₂ on Si(001) (model 3)", "series": ["H beside an impurity on one Si site of Si (at Si85) in a stack of SiO₂ on Si(001) (model 3), by the impurity"], "model": "The clean cell has 208 atoms and is 10.9 × 10.9 Å in the plane. It repeats 18 Å of Si and 12 Å of amorphous SiO₂, with no vacuum. In the plane the Si has r²SCAN's lattice constant (a = 5.444 Å). The film is one small, fully bonded network of about 2.2 g/cm³, which stands in for the glass. The channel's atoms with one, two and three bonds to O number 2, 5 and 2 at interface 1, and 2, 5 and 0 at interface 2. The cell is one of 48 networks that were annealed by switching bonds under a model of springs, with six H atoms on chosen sorts of site. The learned potential PET-MAD relaxed the lowest, and r²SCAN chose among eight for a low energy, a clean gap, a small field in the channel and a usual density. The cell was aged until 47 anneals and pushes with PET-MAD proposed nothing that r²SCAN put 0.01 eV lower. r²SCAN then relaxed its atoms and its period. A real interface has many local structures, and this is only one. The disorder of so small a cell leaves a built-in field of about 0.5 V/nm in the film, in HSE06, which shifts its levels with depth.", "method": "Plane-wave PAW DFT in our DFT code, with waves that fade out about a cutoff of 510 eV and end at 561, the one k-point (¼, ¼, ¼) and 0.01 eV of Gaussian smearing. The meta-GGA r²SCAN and the screened hybrid HSE06 each relaxed all the atoms, at a fixed lattice. The learned potential PET-MAD, which knows no charge, relaxed 46 starts of the bare defect and 78 with the passivant, and proposed their forms. Rough neutral single points, and then the relaxed states' orbitals, suggested which charges could be stable with the Fermi level between about -0.2 and 1.4 eV on HSE06's scale below. No charge past ±4 was tried, nor past ±2 in a cell that differs from the clean one only by an O atom or an added H. r²SCAN relaxed the likeliest forms, and any that were built by rule, with the charge +2, +1, 0, −1, −2, −3 or −4 when bare and +3, +2, +1, 0, −1, −2 or −3 with the passivant. In each charge that the bare defect or the passivated one held, it also relaxed any new form among the lowest two that another learned potential found from those forms and 32 or more distortions. For the bare and the passivated defect that search had two rounds, whose starts and forms are counted together, repeats included. The second had more and other distortions, and handed up to twice as many forms to r²SCAN. HSE06 relaxed the lowest of them, and further starts. Each charge's lowest state was then solved again with a free spin and a search for lower electronic states. A charge counts only if it stays at the defect, and its periodic images are removed by this study's own solution of Komsa and Pasquarello's model for layered dielectrics. The single points are only of the charges that HSE06 holds. So small a cell can't show a shallow level. A layer's band edges are calculated apart, in the same functional on a k-mesh, and lined up by the potential at its inner atoms. They are the bulk material's, and lack a thin layer's confinement, though a monolayer's are those of the lone sheet. A crystal's have r²SCAN's shift from spin–orbit coupling, which nothing else has, and a glass's lie in the tails of its bands. No energy has vibrations or temperature.", "known_errors": "Against 10 measured activation energies of H₂'s reaction with dangling bonds and of the H's loss, with zero-point terms, HSE06 was 0.35 eV off on average (16% of their size). That missed our marks, but beat predicting no change between like cases. The others' mean misses were: HISS 0.36 eV (17%), r²SCAN 0.39 eV (18%). At the Si and Ge of a channel, its barriers counted from H₂ in the gas were on average 0.33 eV too low (21%), and its energies to free an H atom 0.48 eV too high (18%). Some of the measured barriers count from H₂ dissolved in the oxide, which could move that first error by 0.1 eV (6%) either way. Those are all in Si, SiGe, SiC or SiO₂, and no other material's, passivant's or step's energy was checked. r²SCAN's anharmonic X–H stretches were on average 2.6% from 12 measured ones, some of them on free surfaces. That failed our check, as it did no better between like cases than predicting no change. Against 10 measured levels of dangling bonds at Si and SiC under SiO₂, HSE06 was 0.58 eV off on average (28% of the gap). That failed our check, as it did no better between like cases than predicting no change. On Si its +1/0 levels were on average 0.31 eV too low (28%), and its 0/−1 levels 0.13 eV too high (12%). On SiC those of a C adatom over a second-layer C, which may not be the measured centre, were 2.01 eV too high (62%). Against 46 measured levels of main-group defects in bulk crystals, placed in the middle of such stacks' channels, HSE06 gave a value for 43, and was 0.13 eV off on average (7% of the gap). That missed our marks, but beat predicting no change between like cases. Against 24 measured levels of transition metals placed likewise, HSE06 was 0.18 eV off on average (13% of the gap). That passed our check. Against 9 measured levels in insulators, which are less surely assigned, HSE06 gave a value for 7, and was 0.54 eV off on average (8% of the insulator's calculated gap), mostly too low. That missed our marks, but beat predicting no change between like cases. Against 36 measured valence offsets at insulators, HSE06 was 0.73 eV off on average (36% of their size), mostly too low. That missed our marks, but beat predicting no change between like cases. HSE06's isotropic hyperfine couplings were a median of 22% from 9 measured ones. That missed our marks, but beat predicting no change between like cases. This stack's HSE06 barrier for holes from Si into amorphous SiO₂, as a mean over its interfaces, is 0.69 eV (15%) under the median of 4 laboratories' measurements. This stack's HSE06 barrier for electrons from the valence edge of Si into amorphous SiO₂, as a mean over its interfaces, is 0.55 eV (13%) under the median of 2 laboratories' measurements. A 4×4 k-mesh moved r²SCAN's formation energies of seven defects by up to 0.03 eV (about 1%) in a stack on Si that is 12 Å wide, and a Si vacancy's by 0.18 eV (about 5%) in one of 11 Å. The search for forms had one round unless the method says two, and it can miss a lower one, above all in a glass. After one round, a harder search put some charge over 0.1 eV lower in r²SCAN in 18 of 70 random defects, by 0.55 eV on average (19% of those formation energies) and up to 1.3. After two, a third round did so in 8 of 50 others, by 0.47 eV on average (23% of those formation energies) and up to 1.0. A state with fewer than two unpaired electrons had our DFT code's light search for lower electronic states, and its standard one lowered none of 180 such states. In 139 defects, VASP's r²SCAN levels on the same structures differed by 0.02 eV on average (0.8% of the first layer's HSE06 gap). In 73 cases drawn at random, a wider search from another seed found a passivated form over 0.1 eV lower in r²SCAN for 21, by up to 3.44 eV (74% of its binding energy). In 69 cases, VASP's r²SCAN binding energy on the same structures differed by 0.03 eV on average (0.5%).", "notes": ["In HSE06's charge 0 the passivant isn't bonded to Pt209, as it is in the rest. A level between the two sorts moves the passivant, which may have a barrier.", "The lone interstitial: In HSE06's charge +1 it brings the new bonds Si55–H209 and Si64–H209. In HSE06's charge −1 it brings the new bond Si64–H209.", "At a level outside the gap of Si, one of the two charges would in time give its carrier to those bands. It stays at the defect here, since this thin cell's gap is wider or its own atoms hold it."], "conventions": "Edges, levels and orbitals count from each functional's own valence edge of Si, where that layer comes nearest to the bare defect, though a lone interstitial inside that layer counts from the edge at its own place. A built-in field makes that edge vary with depth, which moves any energy that changes the charge. A binding energy is what it takes to remove the passivant, and a reaction energy is negative where passivation gives energy off. An energy at an edge or at mid-gap has the Fermi level there in Si, and each defect in its lowest held charge. Atoms keep their numbers in the clean stack, added ones follow those, and z runs across the layers. Each near atom is at its periodic image nearest the defect, so a bond may cross the cell's edge. An IAO charge is an atom's charge in our DFT code's intrinsic atomic orbitals.", "band_edges_eV": {"HSE06": {"Si": {"valence": 0.0, "conduction": 1.13}, "amorphous SiO₂": {"valence": -3.42, "conduction": 4.05}}, "HISS": {"Si": {"valence": 0.0, "conduction": 1.41}, "amorphous SiO₂": {"valence": -3.92, "conduction": 4.62}}, "TASK": {"Si": {"valence": 0.0, "conduction": 1.0}, "amorphous SiO₂": {"valence": -3.23, "conduction": 5.27}}, "r²SCAN": {"Si": {"valence": 0.0, "conduction": 0.76}, "amorphous SiO₂": {"valence": -2.84, "conduction": 3.52}}, "G₀W₀ from HSE06, in the bulk crystal, on HSE06's scale, with no like correction to the defect's levels": {"known_error": "G₀W₀'s edges aren't shown to be better than the hybrids'. It has no vertex terms or vibrations, its gap of Si is 1.41 eV, or 26% over the 1.12 measured at room temperature, and a start from r²SCAN made seven crystals' gaps 6 to 15% narrower.", "Si": {"valence": -0.55, "conduction": 0.86}}}, "binding_energy_eV": {"against a free H atom": {"with both in charge +1": {"HSE06": 2.64, "HISS": 2.72, "r²SCAN": 2.53}, "with both in charge 0": {"HSE06": 2.13, "HISS": 2.25, "r²SCAN": 2.27}, "with both in charge −1": {"HSE06": 2.58, "HISS": 2.71, "r²SCAN": 2.63}, "with both in charge −2": {"HSE06": 2.55, "HISS": 2.74, "r²SCAN": 2.66}, "at the valence edge": {"HSE06": 2.44, "HISS": 2.68, "r²SCAN": 2.35}, "at mid-gap": {"HSE06": 2.3, "HISS": 2.35, "r²SCAN": 2.39}, "at the conduction edge": {"HSE06": 2.58, "HISS": 2.71, "r²SCAN": 2.63}}, "against interstitial H, as found at one place 8.3 Å into the Si": {"at the valence edge, where HSE06 gives that the charge +1": {"HSE06": 1.06, "r²SCAN": 1.08}, "at mid-gap, where HSE06 gives that the charge +1": {"HSE06": 1.48, "r²SCAN": 1.51}, "at the conduction edge, where HSE06 gives that the charge −1": {"HSE06": 1.59, "r²SCAN": 1.69}}}, "reaction_energy_at_mid-gap_eV": {"exchanging atoms with H₂ molecules": {"HSE06": -0.03, "HISS": -0.09, "r²SCAN": -0.06}}, "effect on the gap of Si": {"bare, it has a deep level in the gap; with the passivant, it has a deep level in the gap": ["HSE06", "HISS", "TASK", "r²SCAN"]}, "lowest_held_charges_as_the_Fermi_level_rises_through_that_gap": {"bare": {"HSE06": ["0", "−1"], "HISS": ["0", "−1"], "TASK": ["0", "−1"], "r²SCAN": ["0", "−1"]}, "passivated": {"HSE06": ["+1", "0", "−1"], "HISS": ["+1", "0", "−1"], "TASK": ["+1", "0", "−1"], "r²SCAN": ["+1", "0", "−1"]}}, "charge_transition_levels_eV": {"bare": {"+1/0": {"HSE06": -0.2, "HISS": -0.04, "TASK": -0.35, "r²SCAN": -0.18}, "0/−1": {"HSE06": 0.85, "HISS": 1.06, "TASK": 0.66, "r²SCAN": 0.61}, "−1/−2": {"HSE06": 1.34, "HISS": 1.65, "TASK": 1.19, "r²SCAN": 1.04}}, "passivated": {"+1/0": {"HSE06": 0.31, "HISS": 0.44, "TASK": 0.06, "r²SCAN": 0.08}, "0/−1": {"HSE06": 0.4, "HISS": 0.6, "TASK": 0.35, "r²SCAN": 0.26}, "−1/−2": {"HSE06": 1.37, "HISS": 1.61, "TASK": 1.19}}}, "agreement_of_the_functionals": {"spread_of_the_binding_energy_at_mid-gap": "0.09 eV, or 4% of HSE06's binding energy", "all_give_the_reaction_with_the_elements_one_sign": true}, "bare_at_mid-gap_in_HSE06": [{"charge": "0", "net_spin_moment_mu_B": 0, "atoms": [{"atom": "Pt209", "bonds_angstrom": {"Si95": 2.285, "Si77": 2.371, "Si94": 2.424, "Si80": 2.43, "Si90": 2.739}, "iao_charge": 0.36}, {"atom": "Si90", "bonds_angstrom": {"Si98": 2.321, "Si82": 2.344, "Si81": 2.45, "Pt209": 2.739}, "bond_angles_degrees": [89.3, 96.8, 103.7, 113.8, 127.1, 129.4], "iao_charge": -0.23, "iao_charge_in_the_clean_stack": 0.47}, {"atom": "O108", "bonds_angstrom": {"Si97": 1.639, "Si98": 1.644}, "bond_angles_degrees": [142.2], "iao_charge": -0.89, "iao_charge_in_the_clean_stack": -0.89}, {"atom": "Si95", "bonds_angstrom": {"Pt209": 2.285, "Si103": 2.339, "Si84": 2.401}, "bond_angles_degrees": [98.4, 118.8, 139.4], "iao_charge": -0.04, "iao_charge_in_the_clean_stack": -0.11}, {"atom": "Si98", "bonds_angstrom": {"O203": 1.628, "O208": 1.64, "O108": 1.644, "Si90": 2.321}, "bond_angles_degrees": [103.7, 107.6, 108.5, 110.2, 110.8, 115.9], "iao_charge": 1.45, "iao_charge_in_the_clean_stack": 1.06}], "new_bonds_angstrom": {"Si77–Pt209": 2.37, "Si80–Pt209": 2.43, "Si90–Pt209": 2.74, "Si94–Pt209": 2.42, "Si95–Pt209": 2.28, "Si98–O108": 1.64}, "broken_bonds_angstrom": {"Si90–O108": 3.27, "Si95–Si98": 3.64}, "largest_move_of_a_host_atom_angstrom": {"within 5 Å": 1.18, "beyond": 0.72}, "localised_orbitals": [{"eV": 0.91, "spin": "both", "filling": 0.0, "share_on_the_near_atoms": 0.65, "largest_shares": {"Pt209": 0.17, "Si94": 0.12, "Si95": 0.08, "Si80": 0.05}}], "included_correction_for_periodic_images_eV": -0.01}], "passivated_in_HSE06": [{"charge": "+1", "net_spin_moment_mu_B": 0, "atoms": [{"atom": "Pt209", "bonds_angstrom": {"H210": 1.967, "Si95": 2.345, "Si80": 2.369, "Si77": 2.4, "Si94": 2.405}, "iao_charge": 0.35}, {"atom": "H210", "bonds_angstrom": {"Si90": 1.605, "Pt209": 1.967}, "bond_angles_degrees": [150.9], "iao_charge": -0.17}, {"atom": "Si90", "bonds_angstrom": {"H210": 1.605, "Si98": 2.316, "Si82": 2.334, "Si81": 2.355}, "bond_angles_degrees": [93.4, 95.7, 105.1, 107.7, 113.6, 135.2], "iao_charge": 0.02, "iao_charge_in_the_clean_stack": 0.47}, {"atom": "O108", "bonds_angstrom": {"Si98": 1.638, "Si97": 1.642}, "bond_angles_degrees": [136.8], "iao_charge": -0.89, "iao_charge_in_the_clean_stack": -0.89}, {"atom": "Si95", "bonds_angstrom": {"Si103": 2.294, "Pt209": 2.345, "Si84": 2.427}, "bond_angles_degrees": [97.5, 121.1, 141.4], "iao_charge": -0.02, "iao_charge_in_the_clean_stack": -0.11}, {"atom": "Si98", "bonds_angstrom": {"O203": 1.62, "O208": 1.631, "O108": 1.638, "Si90": 2.316}, "bond_angles_degrees": [104.3, 104.7, 109.2, 109.6, 110.0, 118.8], "iao_charge": 1.49, "iao_charge_in_the_clean_stack": 1.06}], "new_bonds_angstrom": {"Si77–Pt209": 2.4, "Si80–Pt209": 2.37, "Si90–H210": 1.6, "Si94–Pt209": 2.41, "Si95–Pt209": 2.34, "Si98–O108": 1.64, "Pt209–H210": 1.97}, "broken_bonds_angstrom": {"Si90–O108": 3.15, "Si95–Si98": 4.12}, "largest_move_of_a_host_atom_angstrom": {"within 5 Å": 1.31, "beyond": 0.32}, "localised_orbitals": [{"eV": 0.46, "spin": "both", "filling": 0.0, "share_on_the_near_atoms": 0.65, "largest_shares": {"Pt209": 0.15, "Si95": 0.09, "Si94": 0.09, "Si80": 0.08}}], "included_correction_for_periodic_images_eV": 0.01}, {"charge": "0", "net_spin_moment_mu_B": 1, "atoms": [{"atom": "Pt209", "bonds_angstrom": {"Si95": 2.296, "Si80": 2.351, "Si94": 2.367, "Si77": 2.383}, "bond_angles_degrees": [96.8, 97.2, 100.7, 103.1, 113.7, 139.2], "iao_charge": 0.33}, {"atom": "H210", "bonds_angstrom": {"Si90": 1.526}, "iao_charge": -0.13}, {"atom": "Si90", "bonds_angstrom": {"H210": 1.526, "Si98": 2.31, "Si82": 2.328, "Si81": 2.339}, "bond_angles_degrees": [94.4, 98.1, 99.6, 106.4, 116.8, 132.1], "iao_charge": -0.02, "iao_charge_in_the_clean_stack": 0.47}, {"atom": "O108", "bonds_angstrom": {"Si98": 1.642, "Si97": 1.642}, "bond_angles_degrees": [133.4], "iao_charge": -0.9, "iao_charge_in_the_clean_stack": -0.89}, {"atom": "Si95", "bonds_angstrom": {"Pt209": 2.296, "Si103": 2.322, "Si84": 2.44}, "bond_angles_degrees": [99.2, 117.8, 141.0], "iao_charge": -0.08, "iao_charge_in_the_clean_stack": -0.11}, {"atom": "Si98", "bonds_angstrom": {"O203": 1.625, "O208": 1.633, "O108": 1.642, "Si90": 2.31}, "bond_angles_degrees": [104.6, 105.3, 108.7, 109.3, 111.8, 117.0], "iao_charge": 1.47, "iao_charge_in_the_clean_stack": 1.06}], "new_bonds_angstrom": {"Si77–Pt209": 2.38, "Si80–Pt209": 2.35, "Si90–H210": 1.53, "Si94–Pt209": 2.37, "Si95–Pt209": 2.3, "Si98–O108": 1.64}, "broken_bonds_angstrom": {"Si90–O108": 3.17, "Si95–Si98": 3.96}, "largest_move_of_a_host_atom_angstrom": {"within 5 Å": 1.31, "beyond": 0.31}, "hirshfeld_spins": {"Pt209": 0.2, "Si95": 0.16, "Si80": 0.1, "Si94": 0.06}, "hyperfine_couplings_MHz": [{"atom": "Pt209", "isotope": "Pt-195", "isotropic": -225.3, "principal_values": [-406.8, -370.7, 101.5]}, {"atom": "Si80", "isotope": "Si-29", "isotropic": -86.5, "principal_values": [-113.2, -73.8, -72.4]}, {"atom": "Si95", "isotope": "Si-29", "isotropic": -46.1, "principal_values": [-88.7, -26.6, -23.1]}, {"atom": "Si101", "isotope": "Si-29", "isotropic": -65.9, "principal_values": [-73.0, -62.6, -62.1]}], "localised_orbitals": [{"eV": 0.14, "spin": "up", "filling": 1.0, "share_on_the_near_atoms": 0.65, "largest_shares": {"Pt209": 0.15, "Si95": 0.13, "Si80": 0.1, "Si94": 0.05}}, {"eV": 0.8, "spin": "down", "filling": 0.0, "share_on_the_near_atoms": 0.69, "largest_shares": {"Pt209": 0.17, "Si95": 0.12, "Si80": 0.1, "Si94": 0.07}}, {"eV": 1.2, "spin": "up", "filling": 0.0, "share_on_the_near_atoms": 0.67, "largest_shares": {"Pt209": 0.17, "Si94": 0.12, "Si95": 0.11, "H210": 0.04}}, {"eV": 1.32, "spin": "down", "filling": 0.0, "share_on_the_near_atoms": 0.66, "largest_shares": {"Pt209": 0.17, "Si94": 0.11, "Si95": 0.09, "H210": 0.05}}], "included_correction_for_periodic_images_eV": -0.01}, {"charge": "−1", "net_spin_moment_mu_B": 0, "atoms": [{"atom": "Pt209", "bonds_angstrom": {"H210": 1.62, "Si94": 2.353, "Si77": 2.364, "Si95": 2.378, "Si80": 2.384}, "iao_charge": 0.42}, {"atom": "H210", "bonds_angstrom": {"Pt209": 1.62}, "iao_charge": -0.19}], "new_bonds_angstrom": {"Si77–Pt209": 2.36, "Si80–Pt209": 2.38, "Si94–Pt209": 2.35, "Si95–Pt209": 2.38, "Pt209–H210": 1.62}, "largest_move_of_a_host_atom_angstrom": {"within 5 Å": 0.21, "beyond": 0.15}, "included_correction_for_periodic_images_eV": 0.06, "near_atoms_angstrom": {"Pt209": [1.06, -0.02, -0.1], "H210": [0.01, -0.8, 0.86], "Si95": [0.16, 1.64, 1.35], "Si77": [0.01, -1.57, -1.54], "Si98": [-1.48, 0.53, 2.45], "Si84": [-1.32, 2.64, -0.27], "Si90": [-2.58, -1.16, 1.24], "Si94": [2.63, -1.51, 0.83], "Si82": [-1.47, -2.79, -0.17], "Si80": [2.61, 1.16, -1.47], "Si66": [-1.33, -0.17, -2.94], "Si76": [-2.68, 1.21, -1.61], "O203": [-0.74, -0.16, 3.75], "Si81": [-4.08, -0.13, -0.3], "Si101": [1.58, -2.99, 2.33], "Si71": [1.35, 2.56, -2.94], "O208": [-2.76, 1.42, 3.02], "Si88": [3.98, 2.59, -0.22], "Si70": [4.01, -0.1, -2.93]}}, {"charge": "−2", "net_spin_moment_mu_B": 1, "atoms": [{"atom": "Pt209", "bonds_angstrom": {"H210": 1.62, "Si77": 2.345, "Si94": 2.351, "Si80": 2.362, "Si95": 2.364}, "iao_charge": 0.39}, {"atom": "H210", "bonds_angstrom": {"Pt209": 1.62}, "iao_charge": -0.19}], "new_bonds_angstrom": {"Si77–Pt209": 2.35, "Si80–Pt209": 2.36, "Si94–Pt209": 2.35, "Si95–Pt209": 2.36, "Pt209–H210": 1.62}, "largest_move_of_a_host_atom_angstrom": {"within 5 Å": 0.19, "beyond": 0.12}, "hirshfeld_spins": {"Pt209": 0.25, "Si94": 0.16, "Si95": 0.06, "Si77": 0.05}, "hyperfine_couplings_MHz": [{"atom": "Pt209", "isotope": "Pt-195", "isotropic": -17.8, "principal_values": [-291.4, -168.0, 406.1]}, {"atom": "Si94", "isotope": "Si-29", "isotropic": -199.5, "principal_values": [-241.0, -179.2, -178.2]}, {"atom": "Si66", "isotope": "Si-29", "isotropic": -38.7, "principal_values": [-45.8, -36.1, -34.1]}, {"atom": "Si84", "isotope": "Si-29", "isotropic": -25.6, "principal_values": [-34.4, -21.8, -20.6]}], "localised_orbitals": [{"eV": 0.75, "spin": "up", "filling": 1.0, "share_on_the_near_atoms": 0.57, "largest_shares": {"Pt209": 0.17, "Si77": 0.12, "Si95": 0.12, "Si103": 0.04}}, {"eV": 0.81, "spin": "down", "filling": 1.0, "share_on_the_near_atoms": 0.57, "largest_shares": {"Pt209": 0.17, "Si95": 0.13, "Si77": 0.13, "Si103": 0.04}}, {"eV": 1.29, "spin": "up", "filling": 1.0, "share_on_the_near_atoms": 0.66, "largest_shares": {"Pt209": 0.2, "Si94": 0.15, "Si95": 0.06, "Si77": 0.05}}], "included_correction_for_periodic_images_eV": 0.19}], "hydrogen's_vibrations_in_r²SCAN": {"charge": "−1", "stretches_with_only_that_bond's_atoms_moving_per_cm": [{"bond": "Pt209–H210", "length_angstrom": 1.624, "with_H": {"harmonic": 1933, "anharmonic_fundamental": 1828}, "with_D": {"harmonic": 1371, "anharmonic_fundamental": 1318}}], "harmonic_modes_of_its_H_with_all_other_atoms_held_per_cm": [562, 667, 1929], "their_zero_point_energy_eV": {"H": 0.196, "D": 0.138}}, "higher_forms_with_the_passivant": {"charge +1": {"HSE06": [{"eV_higher": 0.08, "net_spin_moment_mu_B": 0, "new_bonds_angstrom": {"Si77–Pt209": 2.37, "Si80–Pt209": 2.39, "Si94–Pt209": 2.41, "Si95–H210": 1.69, "Pt209–H210": 1.71}}], "r²SCAN": [{"eV_higher": 0.04, "net_spin_moment_mu_B": 0, "new_bonds_angstrom": {"Si77–Pt209": 2.38, "Si80–Pt209": 2.38, "Si94–Pt209": 2.41, "Si95–H210": 1.73, "Pt209–H210": 1.7}}, {"eV_higher": 0.19, "net_spin_moment_mu_B": 0, "new_bonds_angstrom": {"Si77–Pt209": 2.37, "Si80–Pt209": 2.32, "Si90–O107": 1.92, "Si94–Pt209": 2.37, "Si95–H210": 1.58, "Si98–O108": 1.65, "Pt209–H210": 2.03}, "broken_bonds_angstrom": {"Si90–O108": 2.94, "Si95–Si98": 3.93}}, {"eV_higher": 0.25, "net_spin_moment_mu_B": 0, "new_bonds_angstrom": {"Si77–Pt209": 2.4, "Si80–Pt209": 2.38, "Si94–Pt209": 2.38, "Si95–Pt209": 2.43, "Pt209–H210": 1.63}}, {"eV_higher": 0.34, "net_spin_moment_mu_B": 0, "new_bonds_angstrom": {"Si80–Pt209": 2.34, "Si94–Pt209": 2.39, "Si95–Pt209": 2.44, "Pt209–H210": 1.67}}, {"eV_higher": 1.77, "net_spin_moment_mu_B": 0, "new_bonds_angstrom": {"Si77–Pt209": 2.36, "Si80–Pt209": 2.35, "Si94–Pt209": 2.38, "Si95–Pt209": 2.36, "O203–H210": 1.0}}]}, "charge 0": {"HSE06": [{"eV_higher": 0.08, "net_spin_moment_mu_B": 1, "new_bonds_angstrom": {"Si77–Pt209": 2.39, "Si80–Pt209": 2.38, "Si94–Pt209": 2.37, "Si95–Pt209": 2.42, "Pt209–H210": 1.62}}], "r²SCAN": [{"eV_higher": 0.07, "net_spin_moment_mu_B": 1, "new_bonds_angstrom": {"Si77–Pt209": 2.39, "Si80–Pt209": 2.38, "Si94–Pt209": 2.37, "Si95–Pt209": 2.41, "Pt209–H210": 1.63}}, {"eV_higher": 0.11, "net_spin_moment_mu_B": 1, "new_bonds_angstrom": {"Si77–Pt209": 2.39, "Si80–Pt209": 2.37, "Si94–Pt209": 2.4, "Pt209–H210": 1.67}}, {"eV_higher": 1.87, "net_spin_moment_mu_B": 1, "new_bonds_angstrom": {"Si77–Pt209": 2.35, "Si80–Pt209": 2.35, "Si94–Pt209": 2.36, "Si95–Pt209": 2.36, "O203–H210": 1.01}}]}, "charge −1": {"HSE06": [{"eV_higher": 0.27, "net_spin_moment_mu_B": 0, "new_bonds_angstrom": {"Si77–Pt209": 2.37, "Si80–Pt209": 2.33, "Si90–H210": 1.5, "Si94–Pt209": 2.34, "Si95–Pt209": 2.25, "Si98–O108": 1.65}, "broken_bonds_angstrom": {"Si90–O108": 3.17, "Si95–Si98": 3.82}}], "r²SCAN": [{"eV_higher": 0.18, "net_spin_moment_mu_B": 0, "new_bonds_angstrom": {"Si77–Pt209": 2.37, "Si80–Pt209": 2.33, "Si90–H210": 1.49, "Si94–Pt209": 2.34, "Si95–Pt209": 2.26, "Si98–O108": 1.65}, "broken_bonds_angstrom": {"Si90–O108": 3.18, "Si95–Si98": 3.82}}, {"eV_higher": 0.31, "net_spin_moment_mu_B": 0, "new_bonds_angstrom": {"Si77–Pt209": 2.41, "Si80–Pt209": 2.33, "Si94–Pt209": 2.36, "Si95–Pt209": 2.37, "Pt209–H210": 1.62}}, {"eV_higher": 0.35, "net_spin_moment_mu_B": 2, "new_bonds_angstrom": {"Si77–Pt209": 2.38, "Si80–Pt209": 2.37, "Si94–Pt209": 2.36, "Si95–Pt209": 2.4, "Pt209–H210": 1.63}}]}, "charge −2": {"r²SCAN": [{"eV_higher": 0.32, "net_spin_moment_mu_B": 1, "new_bonds_angstrom": {"Si77–Pt209": 2.39, "Si80–Pt209": 2.33, "Si94–Pt209": 2.34, "Si95–Pt209": 2.35, "Pt209–H210": 1.61}}]}}, "charges_tried_and_not_held_with_the_passivant": {"HSE06": {"−3": "an electron lay in the stack's own empty states, wholly or in part"}, "r²SCAN": {"+3": "a hole lay in the stack's own filled states, wholly or in part", "+2": "a hole lay in the stack's own filled states, wholly or in part", "−3": "an electron lay in the stack's own empty states, wholly or in part"}}, "run_times": ["r²SCAN relaxation in our DFT code, 31 runs (208 to 209 atoms): 37 to 818 s each on 16 vCPUs (AMD EPYC, Intel Xeon).", "search of the defect's forms with the learned potential PET-MAD, 6 runs (208 to 209 atoms): 191 to 477 s each on 16 vCPUs (AMD EPYC, Intel Xeon).", "r²SCAN single point with a search for lower states in our DFT code, 4 runs (208 to 209 atoms): 67 to 288 s each on 16 vCPUs (AMD EPYC, Intel Xeon).", "r²SCAN rough single points on the proposed forms in our DFT code, 12 runs (208 to 209 atoms): 40 to 121 s each on 16 vCPUs (AMD EPYC, AMD EPYC 9755, Intel Xeon).", "r²SCAN relaxation in our DFT code, 97 runs (208 to 209 atoms): 10 to 21 s each on one H100.", "relaxations with a learned potential, and not DFT, 22 runs (208 to 209 atoms): 4 to 15 s each on one shared H100.", "r²SCAN single point with a search for lower states in our DFT code, 8 runs (208 to 209 atoms): 11 to 20 s each on one H100.", "HSE06 relaxation in our DFT code (208 atoms): 17 s on one H200.", "HSE06 single point with a search for lower states in our DFT code (208 atoms): 27 s on one H200.", "HSE06 relaxation in our DFT code, 15 runs (208 to 209 atoms): 14 to 24 s each on one H100.", "HSE06 single point with a search for lower states in our DFT code, 9 runs (208 to 209 atoms): 28 to 56 s each on one H100.", "HISS single point with a search for lower states in our DFT code, 8 runs (208 to 209 atoms): 45 to 47 s each on one H100.", "HISS single point with a search for lower states in our DFT code (208 atoms): 50 s on one H200.", "TASK single point with a search for lower states in our DFT code, 8 runs (208 to 209 atoms): 11 to 15 s each on one H100.", "TASK single point with a search for lower states in our DFT code (208 atoms): 72 s on 16 vCPUs (AMD EPYC).", "HSE06 relaxation in our DFT code, 5 runs (209 atoms): 317 to 896 s each on 16 vCPUs (AMD EPYC 9755, Intel Xeon, Intel Xeon 6975P-C, Intel Xeon Platinum 8488C).", "r²SCAN displacements of hydrogen in our DFT code (209 atoms): 469 s on 16 vCPUs (AMD EPYC 9755).", "HSE06 single point with a search for lower states in our DFT code, 3 runs (209 atoms): 700 to 925 s each on 16 vCPUs (AMD EPYC)."]}